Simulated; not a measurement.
{"formula": "Sc2Cu4Zn3", "space_group": "C2/m", "property": "orbital make-up of the electronic states", "method": {"name": "r²SCAN, with Löwdin's projections of the states", "program": "our DFT code", "known_error": "In our tests on 61 crystals, our DFT code and VASP agreed within 0.05 eV on a centre and 1 point on a share nine times in ten, but another choice of orbitals often changes a share by 10 to 60% of itself, and typically moves a centre by 0.1 eV, or by 0.3 for an early metal's d and 0.7 for a metal's p."}, "notes": ["Our DFT code projects the states on free atoms' orbitals, made orthogonal by Löwdin's method, and our own script averages over energy, so counts and shares are approximate.", "A shell's centre is the mean energy of the middle 80% of its filled states, over all its element's atoms, and its marks are the means around their 10% and 90% points. Its count includes its share of the bonds, so a formally empty shell has one too.", "In our tests against measurement (in arXiv:1505.05245 and arXiv:2007.11150), r²SCAN put the d states of Zn and Cd 1.6 to 3.2 eV too high.", "Energies are from the Fermi level, and states are counted down to −12 eV, or −17 for Sc 3d and Zn 3d. A shell may have gaps between its marks, so its centre is a mean and needn't be a level. Weight in a distant band can pull a mark far out, and the centre too.", "Densities of states are of both spins, and are converged to about 5%, except beside narrow peaks and in dips. Those at the Fermi level are averaged over about 0.1 eV, so beside a steep edge they take in its tail.", "The rest of the states lies in shells that aren't named, such as most elements' outer s, or in no orbital, as between the atoms. Most metals' empty p shells aren't projected on, so their neighbours' counts and shares take in part of that weight.", "The d shell of Sc is wide enough to take in part of the neighbours' states, so its weight in the filled states and at the Fermi level can be too high."], "values": {"filled_shells": {"Sc 3d": {"electrons_per_atom": 2.2, "centre_eV": -2.1, "lower_mark_eV": -5.4, "upper_mark_eV": -0.2}, "Cu 3d": {"electrons_per_atom": 9.7, "centre_eV": -3.31, "lower_mark_eV": -4.1, "upper_mark_eV": -2.6}, "Zn 3d": {"electrons_per_atom": 10.0, "centre_eV": -7.39, "lower_mark_eV": -7.8, "upper_mark_eV": -7.0}}, "states_at_the_fermi_level_per_eV_per_atom": 0.48, "mean_states_per_eV_per_atom_in_ranges_from_the_fermi_level": {"−1.5 to 0 eV": 0.45, "−0.3 to 0 eV": 0.44, "0 to 0.3 eV": 0.42, "0 to 1.5 eV": 0.38}, "shares_at_the_fermi_level_percent": {"Sc 3d": 50, "Cu 3d": 10, "Zn 3d": 1, "the rest": 39}, "states_at_the_fermi_level_per_eV_per_atom_of_its_element": {"Sc 3d": 1.07, "Cu 3d": 0.11, "Zn 3d": 0.01}}, "structure": {"cell": {"a": 7.469, "b": 4.356, "c": 8.034, "beta": 85.97}, "sites": [["Sc", "4i", 0.3497, 0, 0.7743], ["Cu", "4i", -0.0268, 0, 0.3542], ["Cu", "4i", 0.3233, 0, 0.0996], ["Zn", "2a", 0, 0, 0], ["Zn", "4i", 0.3058, 0, 0.4181]], "relaxed_in": "r²SCAN", "starting_structure": "a calculated one from the Alexandria database"}, "ground_state": {"method": "r²SCAN", "program": "our DFT code", "energy_above_hull_meV_per_atom": 52, "magnetic_order": "none"}, "notes_on_the_results": {"notes": ["Within 1.5 eV of the Fermi level the density of states, per eV and atom and averaged over about 0.1 eV, is highest (0.52) at +1.35 eV. Within 1.5 eV of the Fermi level it is lowest (0.28) at +0.40 eV."]}, "run_times": {"this_property": ["Our DFT code, r²SCAN single point with density of states (9 atoms, 500 k-points, 2,592-point k-mesh for the density of states): 38 s on 16 vCPUs (AMD EPYC)."]}}